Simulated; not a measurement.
{"material": "amorphous Zn₄₁In₃₈Sn₂₁ oxide", "family": "amorphous oxide semiconductors", "design": {"base": "Zn", "second": "Sn", "second_percent": 21, "third": "In", "third_percent": 38, "fourth": null, "fourth_percent": 0}, "nominal_atomic_percent": {"In": 15.83, "O": 58.33, "Sn": 8.75, "Zn": 17.08}, "method": "One cell of this glass, which learned potentials quenched from the melt and DFT then relaxed. One cell's values scatter about the glass's. Springs kept the hot anions from pairing. So fast a quench leaves more disorder than a real glass has, and the composition may really crystallise or unmix. VASP then calculated the cells in r²SCAN+rVV10 at one k-point, without spin. A cell counts as relaxed if no force is over 0.15 eV/Å. A learned potential proposes how the ions follow a strain or a field, and directions in which it slides are pinned. That can leave one cell's modulus a fifth too high. The moduli are Voigt's averages, an upper bound. Neighbours are counted within 1.32 times the cation's usual distance to its three nearest anions, and their means are over the cations. The mean bond length averages each kind of bond's median. The formation energy is from the elements' crystals and molecules, whose runs had their own cutoff and k-meshes, with no correction. The electrons' responses are plain r²SCAN's. ε∞ is from our DFT code, by perturbation theory on a 3×3×3 mesh, with the cells as VASP had relaxed them. The ions' part of κ is VASP's, with Born charges from a finite field at one k-point. The spectrum is VASP's, of independent electrons on a 3×3×3 mesh, with the empty bands raised by HSE06's shift. Tauc's line is fitted where α is 30,000 to 200,000 per cm, and no gap is given where it ends well below the cells' lowest transitions. The index is at 633 nm, from our DFT code's ε∞, with that spectrum's dispersion.", "check_against_measurements": {"summary": "Against measurements on dense films and bulk glasses of oxides and oxynitrides, this method's mean error, and its root-mean-square error in a change, were: density 1% low and 5% (45 cases); Young's modulus 18% low and 21% (29 cases); index 1% high and 3% (34 cases); dielectric constant κ 3% low and 37% (76 cases); Tauc gap 13% low and 23% (31 cases, and 1 with no value). Over amorphous materials of all sorts, they were 1% high and 2% for 50 bond lengths, and 1% high and 13% for 53 coordination numbers. No formation energy or thermal conductivity was compared. Those cases had ε∞ from VASP's finite field at one k-point, so the index and κ with our DFT code's ε∞ haven't been compared with measurements.", "properties": {"density": {"bar": "met", "least_change_taken_as_resolved": "12%"}, "Young's modulus": {"bar": "missed, with an error in a change of 21% (23% among films), against a bar of 11% and 64% for predicting no change", "least_change_taken_as_resolved": "26%"}, "refractive index": {"bar": "missed, with an error in a change of 4.1% among films, against a bar of 3.5% and 19% for predicting no change", "least_change_taken_as_resolved": "7%"}, "dielectric constant κ": {"bar": "missed, with an error in a change of 37% (45% among films), against a bar of 15% and 90% for predicting no change", "least_change_taken_as_resolved": "57%"}, "mean bond length": {"bar": "missed, with an error in a change of 2.7% among films, against a bar of 2% and 22% for predicting no change", "least_change_taken_as_resolved": "4%"}, "mean coordination number": {"bar": "missed, with an error in a change of 13% (15% among films), against a bar of 10% and 69% for predicting no change", "least_change_taken_as_resolved": "17%"}}}, "atoms_in_the_cell": {"In": 16, "O": 60, "Sn": 9, "Zn": 18}, "density_g_per_cm3": 6.44, "youngs_modulus_gpa": 114.939, "mean_coordination": 5.209, "mean_bond_length_angstrom": 2.08, "formation_energy_ev_per_atom": -1.703, "static_dielectric_constant": 14.255, "refractive_index": 2.158, "bulk_modulus_gpa": 120.545, "shear_modulus_gpa": 42.853, "electronic_dielectric_constant": 4.391, "hse06_gap_between_levels_at_gamma_ev": 2.323, "failures": [], "structure_from_the_learned_potential": {"cubic_cell_side_angstrom": 10.93, "positions_angstrom": {"In": [[1.793, 3.333, 2.91], [10.482, 8.957, 6.663], [7.683, 8.55, 9.207], [5.232, 0.896, 5.9], [10.127, 10.761, 9.955], [4.379, 4.178, 0.454], [1.807, 1.319, 10.858], [6.825, 5.005, 9.15], [3.953, 2.348, 8.674], [9.928, 3.559, 0.398], [9.974, 2.84, 8.161], [4.822, 7.288, 10.503], [10.871, 10.8, 2.144], [6.669, 8.426, 6.235], [7.565, 10.09, 0.822], [4.43, 10.138, 8.807]], "O": [[3.364, 4.047, 7.624], [9.523, 3.433, 5.833], [0.187, 4.615, 8.068], [7.7, 8.061, 4.435], [3.523, 9.026, 10.326], [5.929, 5.462, 3.228], [4.949, 7.358, 5.788], [1.551, 1.378, 2.096], [8.474, 3.444, 1.803], [5.693, 3.008, 1.878], [6.19, 2.537, 4.909], [0.367, 1.653, 7.129], [4.029, 10.141, 4.791], [1.369, 0.703, 4.9], [2.745, 0.649, 9.092], [5.554, 0.886, 8.141], [8.243, 10.925, 9.095], [2.694, 4.902, 10.255], [10.382, 6.858, 6.928], [10.268, 5.631, 10.746], [10.05, 9.127, 3.173], [8.009, 1.988, 7.449], [10.802, 6.351, 4.276], [6.388, 0.714, 10.91], [6.447, 8.542, 0.007], [5.043, 8.273, 2.586], [4.012, 4.617, 5.158], [4.178, 10.871, 2.11], [0.791, 4.214, 1.375], [3.23, 6.978, 1.035], [10.874, 2.061, 10.079], [2.677, 7.165, 4.04], [8.463, 8.885, 7.269], [1.18, 8.803, 5.368], [0.496, 7.302, 1.621], [3.504, 2.224, 3.894], [5.719, 3.23, 9.517], [9.186, 8.862, 10.717], [8.448, 3.39, 9.645], [0.355, 9.876, 8.364], [6.744, 10.469, 5.605], [2.971, 9.5, 7.412], [5.985, 5.521, 0.24], [9.226, 0.498, 0.944], [1.124, 7.071, 9.533], [0.902, 10.346, 0.172], [8.264, 6.571, 2.075], [1.876, 9.596, 2.684], [7.255, 10.763, 2.807], [3.624, 2.291, 0.005], [3.466, 4.551, 2.422], [9.587, 10.746, 5.69], [8.274, 6.505, 9.035], [2.68, 6.476, 6.774], [6.555, 4.827, 6.978], [5.889, 8.826, 8.164], [1.24, 3.878, 4.9], [9.893, 1.403, 3.419], [5.036, 6.184, 8.748], [3.437, 1.494, 6.682]], "Sn": [[2.765, 0.331, 3.549], [3.141, 8.355, 5.809], [7.095, 1.718, 9.309], [4.655, 5.568, 6.861], [5.026, 3.669, 3.658], [10.541, 1.607, 5.27], [0.837, 8.013, 3.496], [10.255, 6.287, 8.822], [1.456, 5.979, 0.468]], "Zn": [[8.133, 0.02, 7.032], [2.737, 3.035, 5.87], [9.085, 6.885, 3.8], [1.833, 0.287, 7.283], [8.486, 9.978, 4.187], [3.409, 9.052, 1.436], [9.572, 7.303, 0.884], [8.215, 1.661, 2.394], [5.528, 9.981, 3.376], [7.178, 4.838, 1.732], [5.006, 1.355, 1.128], [1.665, 9.004, 9.576], [7.513, 3.379, 6.092], [4.098, 6.483, 2.817], [2.184, 5.583, 5.049], [2.116, 5.354, 8.425], [6.654, 7.336, 2.847], [10.573, 5.115, 5.863]]}}, "structure_relaxed_by_dft": {"cubic_cell_side_angstrom": 10.914, "positions_angstrom": {"In": [[1.785, 3.321, 2.911], [10.467, 8.957, 6.641], [7.674, 8.536, 9.179], [5.223, 0.896, 5.896], [10.117, 10.736, 9.94], [4.369, 4.172, 0.453], [1.805, 1.313, 10.849], [6.813, 4.997, 9.144], [3.94, 2.348, 8.668], [9.911, 3.555, 0.403], [9.962, 2.837, 8.153], [4.816, 7.279, 10.497], [10.852, 10.776, 2.142], [6.66, 8.418, 6.214], [7.555, 10.068, 0.823], [4.436, 10.127, 8.807]], "O": [[3.364, 4.04, 7.613], [9.503, 3.431, 5.82], [0.179, 4.615, 8.044], [7.688, 8.054, 4.42], [3.529, 9.018, 10.321], [5.925, 5.453, 3.233], [4.945, 7.347, 5.779], [1.543, 1.375, 2.094], [8.465, 3.441, 1.814], [5.693, 3.003, 1.875], [6.18, 2.532, 4.903], [0.38, 1.669, 7.116], [4.022, 10.115, 4.793], [1.365, 0.71, 4.888], [2.744, 0.641, 9.092], [5.552, 0.888, 8.126], [8.232, 10.908, 9.079], [2.67, 4.859, 10.24], [10.36, 6.86, 6.907], [10.255, 5.616, 10.72], [10.031, 9.1, 3.175], [7.998, 1.998, 7.444], [10.807, 6.33, 4.268], [6.381, 0.701, 10.89], [6.438, 8.537, 10.907], [5.033, 8.258, 2.555], [4.0, 4.609, 5.151], [4.17, 10.856, 2.112], [0.772, 4.213, 1.393], [3.221, 6.951, 1.022], [10.858, 2.056, 10.066], [2.682, 7.157, 4.035], [8.453, 8.873, 7.246], [1.181, 8.798, 5.358], [0.5, 7.287, 1.621], [3.504, 2.218, 3.896], [5.706, 3.228, 9.506], [9.18, 8.839, 10.684], [8.434, 3.389, 9.643], [0.35, 9.867, 8.346], [6.737, 10.46, 5.586], [2.97, 9.481, 7.42], [5.979, 5.517, 0.242], [9.21, 0.492, 0.936], [1.131, 7.06, 9.513], [0.907, 10.32, 0.176], [8.258, 6.562, 2.069], [1.872, 9.583, 2.679], [7.235, 10.752, 2.8], [3.621, 2.281, 0.017], [3.456, 4.539, 2.418], [9.578, 10.748, 5.687], [8.257, 6.492, 9.011], [2.67, 6.471, 6.765], [6.548, 4.826, 6.969], [5.878, 8.814, 8.137], [1.228, 3.858, 4.9], [9.869, 1.382, 3.408], [5.012, 6.174, 8.739], [3.428, 1.485, 6.679]], "Sn": [[2.762, 0.329, 3.546], [3.135, 8.344, 5.81], [7.085, 1.717, 9.3], [4.649, 5.562, 6.848], [5.017, 3.663, 3.654], [10.53, 1.62, 5.255], [0.847, 7.998, 3.491], [10.243, 6.291, 8.8], [1.448, 5.961, 0.465]], "Zn": [[8.124, 0.029, 7.023], [2.724, 3.027, 5.875], [9.092, 6.898, 3.785], [1.819, 0.287, 7.288], [8.466, 9.982, 4.187], [3.392, 9.041, 1.427], [9.566, 7.29, 0.873], [8.184, 1.656, 2.392], [5.515, 9.956, 3.374], [7.173, 4.834, 1.733], [5.007, 1.346, 1.131], [1.68, 8.991, 9.546], [7.506, 3.382, 6.071], [4.091, 6.472, 2.807], [2.17, 5.573, 5.041], [2.121, 5.358, 8.414], [6.645, 7.323, 2.839], [10.56, 5.109, 5.862]]}}, "run_times": ["r²SCAN response to a field in our DFT code, 4 runs (101 to 103 atoms): 29 to 45 s each on one H100."]}